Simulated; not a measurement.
{"formula": "Y3Au2Zn", "space_group": "P4/mmm", "property": "Bader charges", "method": {"name": "r²SCAN, with Bader's analysis of the density", "program": "our DFT code", "known_error": "In our tests on over 100 crystals, our DFT code's and VASP's mean charges of an element differed by 0.01 e in the median, and by about 0.3 e at most, in perchlorates, where our DFT code's match a calculation with all the electrons."}, "notes": ["Sites are numbered by element in the order of the structure's list, and are given only where an element's atoms differ by 0.05 e or more.", "A Bader charge is not an oxidation state: in a salt it's usually smaller, and in an alloy it also counts how the atoms share the space.", "Our own script averages the atoms' charges, and gives any maximum of the density on a bond between two like atoms of a non-metal or metalloid to those atoms.", "Electrons between the atoms, as in an electride, count as an atom's unless the density has a maximum there.", "The values leave out spin–orbit coupling."], "structure": {"cell": {"a": 3.588, "c": 10.663}, "sites": [["Y", "1a", 0, 0, 0], ["Y", "2g", 0, 0, 0.3346], ["Au", "2h", 0.5, 0.5, 0.1719], ["Zn", "1d", 0.5, 0.5, 0.5]], "relaxed_in": "r²SCAN", "starting_structure": "a calculated one from the Alexandria database"}, "values": {"mean_charges_e": {"Y": 1.65, "Au": -1.79, "Zn": -1.38}, "charges_of_unlike_sites_e": {"Y1": 1.74, "Y2": 1.61}, "mean_basin_volumes_Å3": {"Y": 16.2, "Au": 30.9, "Zn": 26.8}}, "ground_state": {"method": "r²SCAN", "program": "our DFT code", "energy_above_hull_meV_per_atom": 23, "magnetic_order": "none"}, "run_times": {"this_property": ["Our DFT code, r²SCAN single point with Bader charges (6 atoms, 600 k-points): 13 s on 4 vCPUs (AMD EPYC)."]}}